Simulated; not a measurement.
{"formula": "La5Ir2AgIn2", "space_group": "P4/mbm", "property": "Bader charges", "method": {"name": "r²SCAN, with Bader's analysis of the density", "program": "our DFT code", "known_error": "In our tests on over 100 crystals, our DFT code's and VASP's mean charges of an element differed by 0.01 e in the median, and by about 0.3 e at most, in perchlorates, where our DFT code's match a calculation with all the electrons."}, "notes": ["Sites are numbered by element in the order of the structure's list, and are given only where an element's atoms differ by 0.05 e or more.", "A Bader charge is not an oxidation state: in a salt it's usually smaller, and in an alloy it also counts how the atoms share the space.", "Our own script averages the atoms' charges, and gives any maximum of the density on a bond between two like atoms of a non-metal or metalloid to those atoms.", "Electrons between the atoms, as in an electride, count as an atom's unless the density has a maximum there.", "The values leave out spin–orbit coupling."], "structure": {"cell": {"a": 12.247, "c": 3.839}, "sites": [["La", "2c", 0, 0.5, 0.5], ["La", "8j", 0.0664, 0.2088, 0.5], ["Ir", "4g", 0.361, 0.861, 0], ["Ag", "2a", 0, 0, 0], ["In", "4g", 0.1855, 0.6855, 0]], "relaxed_in": "r²SCAN", "starting_structure": "a calculated one from the Alexandria database"}, "values": {"mean_charges_e": {"La": 1.3, "Ir": -1.79, "Ag": -1.29, "In": -0.81}, "charges_of_unlike_sites_e": {"La1": 1.38, "La2": 1.28}, "mean_basin_volumes_Å3": {"La": 24.6, "Ir": 28.7, "Ag": 32.4, "In": 37.6}}, "ground_state": {"method": "r²SCAN", "program": "our DFT code", "energy_above_hull_meV_per_atom": 66, "magnetic_order": "none"}, "run_times": {"this_property": ["Our DFT code, r²SCAN single point with Bader charges (20 atoms, 144 k-points): 29 s on 16 vCPUs (Intel Xeon)."]}}